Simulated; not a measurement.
{"formula": "Cs2Pb(SeO3)2", "space_group": "R-3m", "property": "Bader charges", "method": {"name": "r²SCAN, with Bader's analysis of the density", "program": "our DFT code", "known_error": "In our tests on over 100 crystals, our DFT code's and VASP's mean charges of an element differed by 0.01 e in the median, and by about 0.3 e at most, in perchlorates, where our DFT code's match a calculation with all the electrons."}, "notes": ["A Bader charge is not an oxidation state: in a salt it's usually smaller, and in an alloy it also counts how the atoms share the space.", "Our own script averages the atoms' charges, and gives any maximum of the density on a bond between two like atoms of a non-metal or metalloid to those atoms.", "The values leave out spin–orbit coupling.", "The remaining notes are on the crystal's structure and ground state.", "The gap in r²SCAN is typically 20 to 30% too narrow, by our tests.", "With spin–orbit coupling a gap in r²SCAN is usually too narrow, so it needn't be nearer the real one than the gap without."], "values": {"mean_charges_e": {"Cs": 0.88, "Pb": 1.44, "Se": 1.94, "O": -1.18}, "mean_basin_volumes_Å3": {"Cs": 33.3, "Pb": 22.4, "Se": 17.1, "O": 17.3}}, "structure": {"cell": {"a": 6.082, "c": 21.251}, "sites": [["Cs", "6c", 0, 0, 0.1995], ["Pb", "3a", 0, 0, 0], ["Se", "6c", 0, 0, 0.3781], ["O", "18h", 0.1468, 0.8532, 0.5885]], "relaxed_in": "r²SCAN", "starting_structure": "a calculated one, made by putting other elements into a structure from the Materials Project or the Crystallography Open Database and relaxing it with the learned potential PET-OMat"}, "ground_state": {"method": "r²SCAN", "program": "our DFT code", "energy_above_hull_meV_per_atom": 0, "magnetic_order": "none"}, "run_times": {"this_property": ["Our DFT code, r²SCAN single point with Bader charges (11 atoms, 196 k-points): 14 s on 4 vCPUs (AMD EPYC)."]}}